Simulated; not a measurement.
{"material": "amorphous C₄₉N₂₈Si₂₃ at 2.348 g/cm³", "family": "covalent amorphous films", "design": {"base": "C", "second": "N", "second_percent": 28, "third": "Si", "third_percent": 23, "fourth": null, "fourth_percent": 0, "packing": 74}, "nominal_atomic_percent": {"C": 49.0, "N": 28.0, "Si": 23.0}, "method": "One cell of this glass, which learned potentials quenched from the melt and DFT then relaxed. One cell's values scatter about the glass's. Springs hindered gas molecules from forming while it was hot, and where there is Si they also hinder any O from bonding to C or H. The density is an input. So fast a quench leaves far more dangling bonds than a real film has, and the composition may really crystallise or unmix. VASP then calculated the cells in r²SCAN+rVV10 at one k-point, without spin. A learned potential proposes how the ions follow a strain or a field, and directions in which it slides are pinned. That can leave one cell's modulus a fifth too high. The moduli are Voigt's averages, an upper bound. Neighbours are counted within 0.4 Å of the sum of their covalent radii but not across four-membered rings, and their means are over the atoms other than hydrogen. The mean bond length averages each kind of bond's median, and leaves out bonds to hydrogen. The formation energy is from the elements' crystals and molecules, with no correction. The electrons' responses are plain r²SCAN's. The spectrum is of independent electrons on a finer mesh, with the empty bands raised by HSE06's shift. The index is at 633 nm, from ε∞ in a finite field, with that spectrum's dispersion.", "check_against_measurements": {"summary": "Against measurements on deposited films, at their measured densities, this method's mean error, and its root-mean-square error in a change, were: Young's modulus 15% high and 31% (9 cases, and 4 with no value); index 31% high and 76% (10 cases, and 7 with no value); dielectric constant κ 4% low and 23% (13 cases, and 1 with no value). Over amorphous materials of all sorts, they were 1% high and 2% for 50 bond lengths, and 1% high and 13% for 53 coordination numbers. The index did no better than predicting no change. No formation energy or thermal conductivity was compared.", "properties": {"Young's modulus": {"bar": "missed, with an error in a change of 31%, against a bar of 22% and 143% for predicting no change", "least_change_taken_as_resolved": "37%"}, "dielectric constant κ": {"bar": "missed, with an error in a change of 23%, against a bar of 15% and 40% for predicting no change", "least_change_taken_as_resolved": "27%"}, "mean bond length": {"bar": "missed, with an error in a change of 2.7% among films, against a bar of 2% and 22% for predicting no change", "least_change_taken_as_resolved": "4%"}, "mean coordination number": {"bar": "missed, with an error in a change of 13% (15% among films), against a bar of 10% and 69% for predicting no change", "least_change_taken_as_resolved": "17%"}}, "failed": {"refractive index": "an error in a change of 76%, against a bar of 3.5% and 18% for predicting no change"}}, "caution": "Some of these results are doubtful; see the notes after them.", "atoms_in_the_cell": {"C": 49, "N": 28, "Si": 23}, "density_g_per_cm3": 2.348, "youngs_modulus_gpa": 209.53, "mean_coordination": 3.14, "mean_bond_length_angstrom": 1.62, "formation_energy_ev_per_atom": -0.142, "pressure_gpa": -2.132, "bulk_modulus_gpa": 125.307, "shear_modulus_gpa": 85.781, "hse06_gap_between_levels_at_gamma_ev": 0.416, "failures": ["It gave no response to a field. Its gap in r²SCAN is under 0.25 eV, which is too narrow for a finite field."], "structure_from_the_learned_potential": {"cubic_cell_side_angstrom": 10.478, "positions_angstrom": {"C": [[1.603, 0.803, 3.859], [9.861, 7.765, 5.546], [5.764, 3.139, 5.057], [2.348, 3.981, 5.949], [7.15, 1.258, 5.343], [4.609, 2.551, 5.641], [4.14, 6.119, 6.12], [1.356, 2.94, 5.525], [10.26, 3.271, 1.382], [0.011, 3.589, 5.24], [2.91, 6.278, 6.704], [9.012, 5.563, 5.167], [8.776, 6.94, 5.365], [4.764, 1.258, 6.103], [3.193, 10.274, 2.342], [0.086, 4.529, 1.309], [9.508, 1.33, 4.611], [10.36, 9.495, 3.932], [4.997, 8.941, 1.125], [0.73, 5.857, 6.05], [6.375, 1.499, 1.37], [2.671, 3.032, 3.461], [6.694, 5.353, 4.784], [9.446, 2.777, 4.784], [0.551, 7.288, 6.082], [3.699, 3.694, 5.894], [9.96, 2.03, 1.066], [1.468, 8.182, 6.781], [6.052, 9.649, 5.704], [7.318, 8.969, 5.604], [1.965, 5.298, 6.356], [6.014, 0.576, 5.806], [10.256, 4.981, 5.467], [5.634, 4.507, 4.994], [7.015, 2.575, 4.959], [8.394, 0.64, 5.121], [7.964, 4.755, 4.783], [0.003, 0.519, 3.809], [1.952, 0.429, 2.432], [7.111, 7.656, 2.523], [8.148, 3.364, 4.741], [1.873, 2.275, 4.2], [4.019, 9.754, 1.427], [6.476, 6.737, 4.935], [9.67, 9.082, 5.059], [7.501, 7.55, 5.326], [4.472, 4.854, 5.686], [8.473, 9.749, 5.395], [2.587, 7.579, 7.24]], "N": [[7.893, 2.343, 9.502], [3.473, 3.762, 2.935], [4.059, 7.801, 3.561], [6.012, 1.57, 2.466], [5.023, 1.649, 9.428], [7.225, 10.027, 9.879], [0.194, 3.12, 9.049], [1.693, 8.646, 9.668], [4.932, 6.03, 1.539], [8.282, 7.806, 2.475], [1.343, 1.912, 6.652], [1.053, 5.86, 9.55], [2.225, 0.897, 9.014], [2.983, 3.623, 8.571], [9.692, 9.771, 1.268], [3.808, 0.652, 6.952], [2.349, 10.388, 4.778], [8.617, 5.149, 9.567], [3.442, 4.264, 0.318], [0.498, 7.339, 1.52], [9.348, 7.918, 9.778], [6.509, 7.198, 9.87], [4.497, 9.311, 8.985], [1.233, 9.571, 7.152], [9.958, 0.23, 9.229], [5.803, 4.385, 9.654], [3.793, 6.523, 9.462], [4.845, 9.068, 5.441]], "Si": [[3.389, 5.09, 1.835], [3.245, 8.073, 8.862], [3.946, 0.476, 8.644], [0.624, 7.448, 10.277], [5.189, 7.547, 2.302], [4.832, 7.395, 5.087], [2.167, 0.379, 6.398], [8.971, 9.626, 10.179], [8.132, 6.786, 9.666], [1.703, 2.471, 8.284], [5.868, 8.893, 9.999], [5.219, 5.982, 10.289], [6.635, 1.215, 10.054], [3.663, 9.509, 4.078], [10.391, 4.626, 9.926], [9.991, 8.474, 2.37], [7.409, 3.949, 9.465], [0.155, 0.619, 1.928], [9.656, 1.878, 9.737], [1.086, 10.058, 8.824], [2.674, 5.155, 9.477], [1.005, 5.833, 2.412], [4.34, 3.278, 9.655]]}}, "structure_relaxed_by_dft": {"cubic_cell_side_angstrom": 10.478, "positions_angstrom": {"C": [[1.552, 0.822, 3.875], [9.848, 7.787, 5.628], [5.769, 3.166, 5.013], [2.374, 4.017, 5.929], [7.155, 1.29, 5.348], [4.622, 2.583, 5.636], [4.181, 6.144, 6.138], [1.376, 2.963, 5.533], [10.222, 3.269, 1.385], [0.026, 3.615, 5.251], [2.938, 6.303, 6.7], [9.016, 5.588, 5.195], [8.76, 6.961, 5.434], [4.774, 1.292, 6.115], [3.183, 10.319, 2.331], [0.074, 4.512, 1.37], [9.514, 1.35, 4.621], [10.323, 9.487, 3.939], [4.984, 8.918, 1.121], [0.733, 5.872, 6.093], [6.489, 1.414, 1.389], [2.705, 3.01, 3.485], [6.706, 5.377, 4.733], [9.461, 2.799, 4.802], [0.561, 7.299, 6.124], [3.721, 3.726, 5.883], [9.894, 2.023, 1.064], [1.486, 8.195, 6.791], [6.059, 9.687, 5.696], [7.317, 8.995, 5.627], [1.992, 5.327, 6.346], [6.021, 0.616, 5.826], [10.262, 5.005, 5.496], [5.636, 4.538, 4.922], [7.02, 2.598, 4.928], [8.393, 0.666, 5.12], [7.981, 4.78, 4.767], [0.015, 0.534, 3.858], [1.896, 0.378, 2.441], [7.061, 7.63, 2.56], [8.161, 3.385, 4.736], [1.858, 2.287, 4.211], [4.038, 9.763, 1.484], [6.482, 6.763, 4.894], [9.676, 9.087, 5.11], [7.49, 7.574, 5.348], [4.493, 4.893, 5.654], [8.48, 9.776, 5.419], [2.621, 7.6, 7.237]], "N": [[7.899, 2.298, 9.4], [3.528, 3.716, 2.955], [3.999, 7.81, 3.561], [6.223, 1.308, 2.515], [5.031, 1.643, 9.465], [7.235, 10.022, 9.883], [0.182, 3.104, 9.059], [1.701, 8.62, 9.673], [4.895, 5.964, 1.548], [8.227, 7.8, 2.473], [1.368, 1.951, 6.669], [1.033, 5.835, 9.591], [2.237, 0.89, 8.997], [2.965, 3.632, 8.572], [9.663, 9.748, 1.282], [3.834, 0.68, 6.971], [2.356, 10.432, 4.796], [8.644, 5.139, 9.589], [3.362, 4.181, 0.348], [0.477, 7.313, 1.528], [9.347, 7.921, 9.776], [6.514, 7.187, 9.895], [4.501, 9.3, 8.999], [1.259, 9.579, 7.172], [9.98, 0.212, 9.261], [5.778, 4.358, 9.655], [3.767, 6.491, 9.501], [4.862, 9.108, 5.379]], "Si": [[3.359, 5.042, 1.825], [3.259, 8.047, 8.903], [3.971, 0.487, 8.672], [0.6, 7.427, 10.277], [5.073, 7.498, 2.249], [4.825, 7.414, 5.064], [2.184, 0.411, 6.431], [8.963, 9.612, 10.176], [8.157, 6.724, 9.742], [1.687, 2.487, 8.33], [5.896, 8.896, 10.022], [5.254, 5.91, 10.276], [6.698, 1.267, 10.028], [3.635, 9.539, 4.057], [10.31, 4.615, 9.935], [9.994, 8.464, 2.373], [7.343, 3.952, 8.653], [0.112, 0.619, 1.904], [9.572, 1.882, 9.712], [1.094, 10.054, 8.86], [2.642, 5.121, 9.533], [1.009, 5.815, 2.43], [4.373, 3.307, 9.663]]}}, "notes_on_the_results": {"known_limit": "A later test found that the cells of amorphous C₄₉N₂₈Si₂₃ at 2.348 g/cm³ (a packing of 74) have partly unmixed. On average, C is 69% of the atoms in a cell's richer half and 25% in the other, where a random mix would give about 57% and 41%. The means over the cells may therefore depend on their size, and needn't be a uniform film's. "}, "run_times": ["melt and quenches on learned NEPs in LAMMPS, and an anneal on PET-MAD-S 1.6, 6 runs (100 atoms): 4,523 to 5,701 s each on 4 vCPUs (AMD EPYC).", "r²SCAN+rVV10 relaxation in VASP, 5 runs (100 atoms): 369 to 963 s each on 16 vCPUs (AMD EPYC).", "r²SCAN response to a field in VASP, with no result, 3 runs: 58 to 89 s each on 16 vCPUs (AMD EPYC).", "r²SCAN+rVV10 elastic constants in VASP, 5 runs (100 atoms): 768 to 1,051 s each on 16 vCPUs (AMD EPYC, Intel Xeon).", "HSE06 levels in VASP, 4 runs (100 atoms): 94 to 586 s each on 16 vCPUs (AMD EPYC).", "r²SCAN optical spectrum in VASP, 4 runs (100 atoms): 274 to 740 s each on 16 vCPUs (AMD EPYC, Intel Xeon).", "r²SCAN response to a field in VASP (100 atoms): 2,540 s on 16 vCPUs (AMD EPYC).", "r²SCAN+rVV10 force constants in VASP (100 atoms): 537 s on 16 vCPUs (AMD EPYC)."]}